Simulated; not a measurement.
{"formula": "TiMnCo2Ir2Ga2", "space_group": "P-4m2", "property": "orbital make-up of the electronic states", "method": {"name": "r²SCAN, with Löwdin's projections of the states", "program": "our DFT code", "known_error": "In our tests on 61 crystals, our DFT code and VASP agreed within 0.05 eV on a centre and 1 point on a share nine times in ten, but another choice of orbitals often changes a share by 10 to 60% of itself, and typically moves a centre by 0.1 eV, or by 0.3 for an early metal's d and 0.7 for a metal's p."}, "notes": ["Our DFT code projects the states on free atoms' orbitals, made orthogonal by Löwdin's method, and our own script averages over energy, so counts and shares are approximate.", "A shell's centre is the mean energy of the middle 80% of its filled states, over all its element's atoms, and its marks are the means around their 10% and 90% points. Its count includes its share of the bonds, so a formally empty shell has one too.", "Energies are from the Fermi level, and states are counted down to −12 eV, or −17 for Ti 3d, Ga 4s and Ga 4p. A shell may have gaps between its marks, so its centre is a mean and needn't be a level. Weight in a distant band can pull a mark far out, and the centre too.", "Densities of states are of both spins, and are converged to about 5%, except beside narrow peaks and in dips. Those at the Fermi level are averaged over about 0.1 eV, so beside a steep edge they take in its tail.", "The rest of the states lies in shells that aren't named, such as most elements' outer s, or in no orbital, as between the atoms. Most metals' empty p shells aren't projected on, so their neighbours' counts and shares take in part of that weight.", "These states are calculated without spin–orbit coupling, which would split Ir 5d.", "The remaining notes are on the crystal's structure and ground state.", "r²SCAN can give a metal moments that are too large, or that the real one lacks, and can choose the wrong order."], "values": {"filled_shells": {"Ti 3d": {"electrons_per_atom": 2.9, "centre_eV": -2.73, "lower_mark_eV": -5.6, "upper_mark_eV": -0.9}, "Mn 3d": {"electrons_per_atom": 5.6, "centre_eV": -2.54, "lower_mark_eV": -4.8, "upper_mark_eV": -0.8}, "Co 3d": {"electrons_per_atom": 7.9, "centre_eV": -1.89, "lower_mark_eV": -3.9, "upper_mark_eV": -0.7}, "Ir 5d": {"electrons_per_atom": 8.1, "centre_eV": -3.33, "lower_mark_eV": -5.3, "upper_mark_eV": -1.2}, "Ga 4s": {"electrons_per_atom": 1.2, "centre_eV": -7.78, "lower_mark_eV": -9.6, "upper_mark_eV": -2.8}, "Ga 4p": {"electrons_per_atom": 2.6, "centre_eV": -4.08, "lower_mark_eV": -6.6, "upper_mark_eV": -1.1}}, "states_at_the_fermi_level_per_eV_per_atom": 0.21, "mean_states_per_eV_per_atom_in_ranges_from_the_fermi_level": {"−1.5 to 0 eV": 0.96, "−0.3 to 0 eV": 0.24, "0 to 0.3 eV": 0.21, "0 to 1.5 eV": 0.32}, "shares_at_the_fermi_level_percent": {"Co 3d": 30, "Ir 5d": 20, "Ti 3d": 14, "Mn 3d": 13, "Ga 4p": 13, "Ga 4s": 1, "the rest": 10}, "states_at_the_fermi_level_per_eV_per_atom_of_its_element": {"Ti 3d": 0.24, "Mn 3d": 0.22, "Co 3d": 0.26, "Ir 5d": 0.17, "Ga 4s": 0.009, "Ga 4p": 0.11}}, "structure": {"cell": {"a": 4.169, "c": 6.062}, "sites": [["Ti", "1a", 0, 0, 0], ["Mn", "1c", 0.5, 0.5, 0.5], ["Co", "2g", 0, 0.5, 0.2542], ["Ir", "2g", 0, 0.5, 0.7493], ["Ga", "1b", 0.5, 0.5, 0], ["Ga", "1d", 0, 0, 0.5]], "relaxed_in": "r²SCAN", "starting_structure": "a calculated one from the Open Quantum Materials Database"}, "ground_state": {"method": "r²SCAN", "program": "our DFT code", "energy_above_hull_meV_per_atom": 0, "magnetic_order": "ferromagnetic"}, "notes_on_the_results": {"notes": ["Within 1.5 eV of the Fermi level the density of states, per eV and atom and averaged over about 0.1 eV, is highest (1.85) at the lower end of that range. Within 1.5 eV of the Fermi level it is lowest (0.20) at +0.55 eV."]}, "run_times": {"this_property": ["Our DFT code, r²SCAN single point with density of states (8 atoms, 486 k-points, 2,816-point k-mesh for the density of states, spin-polarised): 56 s on 16 vCPUs (AMD EPYC)."]}}